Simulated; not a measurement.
{"formula": "YScNiCu", "space_group": "Amm2", "property": "electric field gradients and quadrupole couplings", "method": {"name": "r²SCAN", "program": "our DFT code", "known_error": "In our tests on 74 crystals, 83 quadrupole couplings of various elements lay typically 10% from the measured ones, and within 25% four times in five, though small ones can be far off."}, "notes": ["The gradients are for atoms at rest. Vzz is the tensor's principal value of largest size. A coupling is the size of eQVzz/h, for the isotope's tabulated quadrupole moment Q (Stone, IAEA, INDC(NDS)-0833, 2021).", "The gradient at Ni is less sure than the known error says. In our repeats of gradients over 0.3 × 10²¹ V/m² that passed our other checks, our DFT code's and VASP's sizes differed by over a quarter at 17 of 48 sites of Ni and 12 of 44 of Ir, against 4% of all others."], "caution": "Some of these results are doubtful; see the notes after them.", "values": {"sites": {"Y": {"Vzz_1e21_V_per_m2": -1.43, "asymmetry": 0.71}, "Sc": {"Vzz_1e21_V_per_m2": 1.52, "asymmetry": 0.15, "isotope": "45Sc", "quadrupole_coupling_size_MHz": 8.09, "highest_NQR_line_MHz": 1.73}, "Ni": {"Vzz_1e21_V_per_m2": -4.65, "asymmetry": 0.73, "isotope": "61Ni", "quadrupole_coupling_size_MHz": 18.2, "highest_NQR_line_MHz": 9.87}, "Cu": {"Vzz_1e21_V_per_m2": -4.71, "asymmetry": 0.98, "isotope": "63Cu", "quadrupole_coupling_size_MHz": 25.1, "highest_NQR_line_MHz": 14.4}}}, "structure": {"cell": {"a": 4.284, "b": 3.581, "c": 9.829}, "sites": [["Y", "2a", 0, 0, 0], ["Sc", "2b", 0.5, 0, 0.2802], ["Ni", "2a", 0, 0, 0.719], ["Cu", "2b", 0.5, 0, 0.5761]], "relaxed_in": "r²SCAN", "starting_structure": "a calculated one from the Alexandria database"}, "ground_state": {"method": "r²SCAN", "program": "our DFT code", "energy_above_hull_meV_per_atom": 56, "magnetic_order": "none"}, "notes_on_the_results": {"notes": ["By Löwdin's projections, Cu's d orbitals hold 9.68 electrons, and dxy + dx²−y² − (dxz + dyz)/2 − dz² is 0.00, with z along the axis of Vzz. These counts move charge from anions to cations, so they compare only between sites with like neighbours, and to about 0.03 electron. A positive imbalance makes Vzz more positive, but uneven p orbitals, which aren't counted, often outweigh it.", "At Y, Sc and Ni, a coarser mesh of k-points may change the gradient by up to a quarter, or by 0.04 × 10²¹ V/m² where it is small.", "Where the asymmetry is near 1, Vzz's sign and axis say little."]}, "run_times": {"this_property": ["Our DFT code, r²SCAN single point with electric field gradients, 2 runs (4 atoms): 20 s (5,346 k-points) and 54 s (13,824 k-points) on 16 vCPUs (AMD EPYC).", "Our DFT code, r²SCAN single point (4 atoms, 3,000 k-points): 72 s on 4 vCPUs (AMD EPYC).", "Together these used 25 vCPU-minutes."]}}